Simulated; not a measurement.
{"formula": "Rb2CdInBr5", "space_group": "Cmc2_1", "property": "relaxed structure and formation energy", "method": {"name": "r²SCAN+rVV10", "program": "dft"}, "notes": ["A learned potential took the relaxation's first steps, and DFT finished it. No distortion of lower symmetry was looked for, except any that an order of spins or orbitals brings, so the crystal may be unstable against one.", "The hull is built from a list of measured and predicted phases of these elements, in the same method. Most of those were relaxed by a learned potential and then loosely by DFT, which in a few left the potential's cell as it was.", "A label such as Rb1 counts that element's sites, in the structure's order.", "The formation energy is relative to bcc Rb, hcp Cd, fcc In and solid Br₂.", "Our list of phases has no other structure of this formula, so none was compared.", "The gap of a halide in r²SCAN+rVV10 is typically 25 to 35% too narrow, by our tests."], "values": {"formation_energy_eV_per_atom": -1.349, "energy_above_hull_meV_per_atom": 75, "cohesive_energy_eV_per_atom": 2.8, "band_gap_eV": 2.48, "gap_is_direct": true, "least_direct_gap_eV": 2.48, "density_g_per_cm3": 4.17, "volume_Å3_per_atom": 35.29, "magnetic_order": "none", "dimensions_of_bonding": 3, "is_polar": true, "nearest_neighbours_Å": {"Cd–Br": 2.66, "In–Br": 3.0, "Rb–Br": 3.32}, "neighbours": {"Rb1": "6 Br at 3.32 to 3.53 Å", "Rb2": "8 Br at 3.41 to 3.61 Å", "Cd": "6 Br (1 at 2.66, 1 at 2.67 and 4 at 2.90 Å) [CdBr₆ octahedron, angles 85 to 95°]", "In": "5 Br (4 at 3.00 to 3.12 and 1 at 3.57 Å)", "Br1": "1 Cd at 2.67 Å, 2 In at 3.12 Å and 2 Rb at 3.41 and 3.53 Å", "Br2": "2 Cd at 2.90 Å (95° apart) and 3 Rb (1 at 3.35 and 2 at 3.61 Å)", "Br3": "2 Cd at 2.90 Å, 1 In at 3.07 Å and 1 Rb at 3.59 Å", "Br4": "1 Cd at 2.66 Å, 4 Rb (2 at 3.49 and 2 at 3.52 Å) and 1 In at 3.57 Å", "Br5": "1 In at 3.00 Å and 4 Rb (2 at 3.32 and 2 at 3.50 Å)"}, "lowest_mixture_of_other_formulas": [{"formula": "RbCdBr3", "space_group": "Pnma", "share_of_atoms": 0.463, "formation_energy_eV_per_atom": -1.463, "structure_is_from": "the Materials Project"}, {"formula": "RbInBr3", "space_group": "P-3", "share_of_atoms": 0.278, "formation_energy_eV_per_atom": -1.4, "structure_is_by_analogy": true}, {"formula": "Rb4CdBr6", "space_group": "R-3c", "share_of_atoms": 0.204, "formation_energy_eV_per_atom": -1.758, "structure_is_from": "the Materials Project"}, {"formula": "In", "share_of_atoms": 0.056}], "energy_above_that_mixture_meV_per_atom": 75}, "structure": {"cell": {"a": 4.267, "b": 19.484, "c": 15.279}, "sites": [["Rb", "4a", 0, 0.0809, 0], ["Rb", "4a", 0, 0.147, 0.3457], ["Cd", "4a", 0, 0.2253, 0.6115], ["In", "4a", 0, 0.4621, 0.1892], ["Br", "4a", 0, 0.0945, 0.5585], ["Br", "4a", 0, 0.2527, 0.9865], ["Br", "4a", 0, 0.3085, 0.2329], ["Br", "4a", 0, 0.3561, 0.6621], ["Br", "4a", 0, 0.4933, 0.8769]], "relaxed_in": "r²SCAN+rVV10", "before_relaxation": {"source": "a calculated one from the Alexandria database", "space_group": "Cmc2_1", "cell": {"a": 4.465, "b": 19.599, "c": 15.942}, "sites": [["Rb", "4a", 0, 0.078, 0], ["Rb", "4a", 0, 0.1431, 0.3511], ["Cd", "4a", 0, 0.2325, 0.6112], ["In", "4a", 0, 0.4524, 0.1972], ["Br", "4a", 0, 0.0974, 0.5692], ["Br", "4a", 0, 0.2513, 0.991], ["Br", "4a", 0, 0.2961, 0.2282], ["Br", "4a", 0, 0.3651, 0.6582], ["Br", "4a", 0, 0.4934, 0.8804]]}}, "notes_on_the_results": {"notes": ["Through its 6 Br, Cd shares edges with 2 Cd and 2 In, and a corner with 1 In. Through its 5 Br, In shares edges with 2 Cd, and corners with 1 Cd and 2 In (In–Br–In 86°). That count leaves out Rb.", "No moments survive from a start with parallel spins.", "The band gap is direct, at the zone-boundary point k = (0.5, 0.5, 0). Here k is in the reciprocal axes of the conventional cell."], "on_the_method": {"known_error": "On compounds with a large volume per atom in our tests, it missed measured formation enthalpies by 0.06 eV per atom and volumes by 1.7% on average. Its competing phases and elements may have used any of our builds. Put on one zero, their energies agreed within 0.13 meV per atom in nine of ten, but about one magnetic run in fifty ended in another state."}}, "run_times": {"relaxation_and_ground_state": ["The learned potential PET-MAD, first guess at the structure, which DFT may not use (18 atoms): 10 s on 4 vCPUs (Intel Xeon).", "r²SCAN+rVV10 single point (18 atoms, 20 k-points, spin-polarised): 55 s on 4 vCPUs (Intel Xeon).", "r²SCAN+rVV10 relaxation, 2 runs (18 atoms): 17 s (80 k-points, 2 steps) and 43 s (20 k-points, 8 steps) on 16 vCPUs (Intel Xeon).", "r²SCAN+rVV10 single point with band energies, 2 runs (18 atoms, 20 k-points): 22 s (bands at 33 k-points) and 37 s (bands at 54 k-points) on 16 vCPUs (Intel Xeon).", "Together these used 36 vCPU-minutes."]}}